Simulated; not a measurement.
{"reaction": "In(CF3)Cl2 → In(CF3)Cl + Cl", "what": "Loss of Cl from dichloro(trifluoromethyl)indium as a radical, in the gas", "ligands": {"CF3": "trifluoromethyl"}, "about": "Each species is calculated as one uncharged molecule in vacuum, in its lowest form found, whatever its form in a real solid, liquid or vapour. Molecules are chosen to fill series, and some have never been made.", "series": ["Loss of Cl from M(CF3)Cl2 as a radical, in the gas", "Loss of X from In(CF3)X2 as a radical, in the gas", "Loss of Cl from InCl2Z as a radical, in the gas"], "method": {"program": "The DFT code, in Gaussian basis sets, with all electrons and scalar relativity (X2C).", "structures": "Shapes, conformers and spins were searched with the learned potential OrbMol-v2. The lowest few of each spin were then relaxed in PBE0-D3(BJ), which also gave the harmonic vibrations. That used x2c-TZVPPall on C and H, and the energies' basis on other atoms.", "energies": "Single points on those structures, each with a search for lower electronic states, in x2c-TZVPPall (quadruple zeta from K on) with added diffuse functions, and with no counterpoise correction. Open shells are unrestricted, and so is a singlet where that lowers it. Each species has the spin that is lowest in ωB97M-V, which is the main method. ωB97M(2) is a double hybrid.", "CCSD(T)": "On restricted Hartree–Fock orbitals, in x2c-TZVPPall, plus MP2's change on going to x2c-QZVPPall with added diffuse functions. Hf to Hg instead have cc-pwCVTZ-PP and cc-pwCVQZ-PP, with core potentials. The valence is correlated, with any shells just under it, and the rest is frozen. It isn't extrapolated to a complete basis.", "thermal_terms": "An ideal gas at 1 bar, of rigid rotors with PBE0-D3(BJ)'s unscaled harmonic vibrations. The entropy of modes under about 100 cm⁻¹ is damped by Grimme's formula. Only one conformer counts, so entropies and free energies of floppy molecules are rough. All the methods share these terms, and the spin–orbit shift.", "charges_and_bond_orders": "Intrinsic charges and spin populations come from the DFT code's own form of intrinsic atomic orbitals, and bond orders are Wiberg–Mayer indices in similar orbitals.", "spin_orbit_coupling": "Its shift is that of self-consistent two-component PBE0, in a triple-zeta basis with spin–orbit core potentials on heavy atoms. A light degenerate radical has its first-order lowering instead, and a free F, Cl or Br atom has its hydride's shift plus that lowering (an atom's from the DFT code's built-in PBE atom)."}, "check_against_measurements": "This reaction counts as unchecked, as the check had too few cases like it. On 36 measured main-group bond enthalpies (nearly all to H, halogens or alkyls, and none of them to Ga or In), ωB97M-V is off by a mean of 10 kJ/mol (3.1%), and passes the marks that were set beforehand.", "check_of_the_search": "Of 139 random reactions that were searched again, with 2.5 times the effort and other random starts, 0 of 263 species and 2 of 32 saddles came out over 4 kJ/mol lower. The largest fall in a barrier was 41 kJ/mol (13%). The reaction enthalpies moved by a mean of 0.1 kJ/mol (0.04%). That leaves out 1 whose repeat hadn't ended.", "products_less_reactants": {"enthalpy_at_298_K_kJ_per_mol": {"ωB97M-V": 370.3, "PBE0-D3(BJ)": 359.2, "r²SCAN-D4": 358.1, "ωB97M(2)": 368.6, "CCSD(T)": 361.0}, "agreement": "The 5 values agree on its sign. They span 12 kJ/mol, or 3% of ωB97M-V's.", "its_parts_kJ_per_mol": {"ωB97M-V electronic energy": 376.7, "spin–orbit shift": -3.6, "PBE0-D3(BJ) zero-point energy": -4.8, "heating to 298 K": 2.0}, "PBE0-D3(BJ)_entropy_at_298_K_J_per_mol_K": 141, "ωB97M-V_Gibbs_energy_at_1_bar_kJ_per_mol": {"298 K": 328, "500 K": 299, "700 K": 269}, "D3(BJ)_dispersion's_part_of_PBE0's_value_kJ_per_mol": 4.2}, "the_broken_bond_in_PBE0-D3(BJ)": {"ligand": "Cl", "distances_Å": {"In–Cl": 2.304}, "bond_order": 0.93, "relaxed_force_constant_N_per_m": 223, "ligand's_intrinsic_charge_e": -0.35, "ligand's_Bader_charge_e": -0.56, "electronic_energy_to_part_the_unrelaxed_fragments_kJ_per_mol": 371, "their_relaxation_afterwards_kJ_per_mol": {"the rest": -7, "the ligand": 0}}, "ceilings_on_the_rate": {"method": "A rough ceiling, as no path was searched: the equilibrium constant, times the rate at which the two products would rejoin if every collision of hard spheres 5 Å across did so, and at most kT/h. A barrier to rejoining, a change of spin or the need to line up makes the real rate lower, perhaps by powers of ten. It's the forward rate alone, in the high-pressure limit, so a small molecule at a reactor's pressure can be far slower, and a surface far faster. The rates aren't checked against measurements, and an error of 10 kJ/mol changes one 8-fold at 300 °C. The methods share their entropies, whose error can be tenfold too, and isn't in the spread.", "200 °C": {"log10_of_the_rate_per_s": {"ωB97M-V": -23.6, "PBE0-D3(BJ)": -22.3, "r²SCAN-D4": -22.2, "ωB97M(2)": -23.4, "CCSD(T)": -22.6}, "spread_across_methods_in_powers_of_ten": 1.3, "in_ωB97M-V": {"set_by": "the products' parting", "ΔH_kJ_per_mol": 370, "log10_of_the_prefactor_of_exp(−ΔH/RT)_per_s": 17.3}}, "300 °C": {"log10_of_the_rate_per_s": {"ωB97M-V": -16.4, "PBE0-D3(BJ)": -15.4, "r²SCAN-D4": -15.3, "ωB97M(2)": -16.3, "CCSD(T)": -15.6}, "spread_across_methods_in_powers_of_ten": 1.1, "in_ωB97M-V": {"set_by": "the products' parting", "ΔH_kJ_per_mol": 370, "log10_of_the_prefactor_of_exp(−ΔH/RT)_per_s": 17.3}}, "400 °C": {"log10_of_the_rate_per_s": {"ωB97M-V": -11.4, "PBE0-D3(BJ)": -10.6, "r²SCAN-D4": -10.5, "ωB97M(2)": -11.3, "CCSD(T)": -10.7}, "spread_across_methods_in_powers_of_ten": 0.9, "in_ωB97M-V": {"set_by": "the products' parting", "ΔH_kJ_per_mol": 370, "log10_of_the_prefactor_of_exp(−ΔH/RT)_per_s": 17.3}}}, "species": [{"species": "In(CF3)Cl2", "name": "dichloro(trifluoromethyl)indium", "formula": "CCl2F3In", "spin": "singlet", "starts_relaxed": {"by the learned potential": 24, "by DFT, until clearly higher": 4}, "in_PBE0-D3(BJ)": {"bonds_to_the_centre": [{"ligand": "CF3", "count": 1, "distances_Å": {"In–C": 2.21}, "bond_order": 0.73, "relaxed_force_constant_N_per_m": 172, "ligand's_intrinsic_charge_e": -0.25}, {"ligand": "Cl", "count": 2, "distances_Å": {"In–Cl": 2.304}, "bond_order": 0.93, "relaxed_force_constant_N_per_m": 223, "ligand's_intrinsic_charge_e": -0.35}], "angles_degrees": {"C–In–Cl": [122], "Cl–In–Cl": [116]}, "centre's_charge_e": {"intrinsic": 0.96, "Bader": 1.51}, "dipole_moment_D": 0.46, "highest_filled_level_eV": -9.02, "orbital_gap_eV": 6.5, "zero_point_energy_kJ_per_mol": 40.6, "entropy_at_298_K_J_per_mol_K": 408, "strongest_harmonic_infrared_bands_[cm⁻¹,km/mol]": [[369, 48], [385, 72], [1126, 303], [1137, 325], [1146, 206]], "atoms_Å": "In 0.000 0.000 0.000; F 1.766 0.123 -2.376; C 0.878 -0.755 -1.883; F 1.523 -1.914 -1.699; F -0.048 -0.957 -2.826; Cl -2.061 1.028 0.063; Cl 1.110 -0.188 2.010"}}, {"species": "In(CF3)Cl", "name": "chloro(trifluoromethyl)indium", "formula": "CClF3In", "spin": "doublet", "⟨S²⟩_in_ωB97M-V": 0.76, "starts_relaxed": {"by the learned potential": 24, "by DFT, until clearly higher": 4}, "in_PBE0-D3(BJ)": {"bonds_to_the_centre": [{"ligand": "CF3", "count": 1, "distances_Å": {"In–C": 2.32}, "bond_order": 0.69, "relaxed_force_constant_N_per_m": 91, "ligand's_intrinsic_charge_e": -0.22}, {"ligand": "Cl", "count": 1, "distances_Å": {"In–Cl": 2.361}, "bond_order": 0.95, "relaxed_force_constant_N_per_m": 177, "ligand's_intrinsic_charge_e": -0.39}], "angles_degrees": {"C–In–Cl": [113]}, "centre's_charge_e": {"intrinsic": 0.61, "Bader": 0.96}, "centre's_intrinsic_spin_population": 0.58, "dipole_moment_D": 2.73, "highest_filled_level_eV": -6.82, "orbital_gap_eV": 2.75, "zero_point_energy_kJ_per_mol": 35.8, "entropy_at_298_K_J_per_mol_K": 383, "strongest_harmonic_infrared_bands_[cm⁻¹,km/mol]": [[192, 4], [336, 75], [706, 53], [1039, 599], [1147, 471]], "atoms_Å": "In 0.000 0.000 0.000; F -0.815 -1.432 2.611; C -1.377 -0.541 1.788; F -1.663 0.552 2.506; F -2.530 -1.060 1.351; Cl -0.979 1.566 -1.470"}}, {"species": "Cl", "name": "chlorine atom", "formula": "Cl", "smiles": "[Cl]", "spin": "doublet", "⟨S²⟩_in_ωB97M-V": 0.752}], "run_times": ["search over shapes, conformers and spins, with the learned potential OrbMol-v2, 2 runs (6 to 7 atoms): 26 to 33 s each on 4 vCPUs (AMD EPYC).", "PBE0-D3(BJ) relaxations and vibrations, in the DFT code, 3 runs (1 to 7 atoms): 5 to 563 s each on 4 vCPUs (AMD EPYC, Intel Xeon).", "single points in four functionals, with PBE0's charges and bond orders, in the DFT code, 3 runs (1 to 7 atoms): 7 to 95 s each on 4 vCPUs (AMD EPYC, Intel Xeon).", "PBE0 single points without and with spin–orbit coupling, in the DFT code, 3 runs (2 to 7 atoms): 3 to 35 s each on 4 vCPUs (AMD EPYC).", "CCSD(T) in a triple-zeta basis, and MP2 in a quadruple-zeta one, in the DFT code (7 atoms): 76 s on 16 vCPUs (AMD EPYC).", "CCSD(T) in a triple-zeta basis, and MP2 in a quadruple-zeta one, in the DFT code (6 atoms): 273 s on 8 vCPUs (AMD EPYC).", "CCSD(T) in a triple-zeta basis, and MP2 in a quadruple-zeta one, in the DFT code (1 atoms): 4 s on 4 vCPUs (AMD EPYC).", "PBE0-D3(BJ) single points of the two unrelaxed fragments, in the DFT code (6 atoms): 7 s on 4 vCPUs (AMD EPYC)."]}